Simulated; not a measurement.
{"formula": "Ca2MgAu2In3", "space_group": "Cm", "property": "optical response and colour of a metal", "method": {"name": "r²SCAN", "program": "dft", "known_error": "In our tests on 21 metals, its reflectance near 633 nm missed the measured one by 4 percentage points in the median, but by 19 to 28 in copper, TiN and AuAl₂, and in an earlier test by 38 in VN."}, "notes": ["The spectrum is that of independent particles, without local fields or spin–orbit coupling. The free electrons' damping isn't calculated, but taken as 0.1 eV. The transitions between bands are smeared by 0.1 eV, and their lifetimes, which would smooth peaks and dips, are left out.", "A reflectance is a flat surface's at normal incidence, and the colour is that of its mirror reflection in daylight. They and ε are means over polarisations. The film is free-standing and has that mean ε, and the sunlight is AM1.5G. The sphere is far smaller than the wavelength, and a value for a range is a mean over photon energy. The dip is the lowest clear local minimum from 390 to 750 nm, and its place is only rough.", "r²SCAN puts the filled d bands of Au too high, so any transitions from them begin too low, in a true metal by some tenths of an eV.", "The lowest plasmon is taken as the first energy at which ε₁ rises through zero with an ε₂ under 2, or under 5 if that zero is sharp. The strongest peak of energy loss can lie far higher. Over 8 eV ε₁ often grazes zero, so the plasmon can be many eV wide, and another zero could have counted. Its energy hasn't been tested against measurement."], "values": {"unscreened_plasma_energy_of_free_electrons_eV": 4.32, "least_unscreened_plasma_energy_over_polarisations_eV": 4.07, "polarisation_of_plasmon_and_onset": "in the direction in which the crystal conducts best", "lowest_plasmon_eV": 11.31, "interband_onset_eV": null, "reflectance_percent": {"450 nm": 61, "550 nm": 59, "633 nm": 56, "650 nm": 55}, "permittivity_at_633_nm": {"ε1": -0.01, "ε2": 23}, "dip_in_reflectance": {"wavelength_nm": 670, "reflectance_percent": 55}, "interband_ε2": {"0.5 eV": 55, "0.75 eV": 36, "1 eV": 30, "1.25 eV": 26, "1.5 eV": 22, "2 eV": 23, "3 eV": 14, "5 eV": 3.7}, "plasmonic_quality_−ε1/ε2_at_633_nm": 0.0, "colour_CIELAB": {"L*": 81, "a*": -1, "b*": -2, "C*": 3}, "sunlight_absorbed_by_an_opaque_piece_percent": 39, "daylight_through_a_10_nm_film_percent": 19, "width_of_hyperbolic_range_eV": 0.0, "absorption_of_a_small_sphere_in_water_um2_per_um3": {"400 to 700 nm": 14, "700 to 1350 nm": 5.6}, "mean_interband_ε2_from_800_to_2500_nm": 31}, "structure": {"cell": {"a": 10.655, "b": 4.516, "c": 7.833, "beta": 90.42}, "sites": [["Ca", "2a", 0, 0, 0], ["Ca", "2a", 0.1372, 0, 0.5027], ["Mg", "2a", 0.4172, 0, 0.3051], ["Au", "2a", 0.2896, 0, -0.0004], ["Au", "2a", 0.8534, 0, 0.4975], ["In", "2a", 0.43, 0, 0.6958], ["In", "2a", 0.7034, 0, 0.1989], ["In", "2a", 0.7069, 0, 0.8029]], "relaxed_in": "r²SCAN", "starting_structure": "a calculated one from the Open Quantum Materials Database"}, "ground_state": {"method": "r²SCAN", "program": "dft", "energy_above_hull_meV_per_atom": 22, "magnetic_order": "none"}, "notes_on_the_results": {"notes": ["The free electrons' plasma energy is 4.32 eV (4.6 along b, 4.2 at 13° from c and 4.1 at 13° from a). The plasmon is given for light polarised in the direction in which the crystal conducts best. That polarisation's ε₁ first rises through zero at 1.58 eV, but with an ε₂ of 17 that is too damped to count as a plasmon. The lowest zero that is sharp, or has little loss, is the plasmon at 11.31 eV.", "For light polarised in the direction in which the crystal conducts best, the ε₂ of the transitions between bands is already over 1 at 0.3 eV, the lowest energy that is looked at, so no onset is given. A clear window, in which it stays under 1 just above the plasmon, is looked for only where the plasmon lies under 5 eV.", "At 633 nm, by axis, ε is −3.0 + 29i at 9° from a, −2.6 + 20i nearly perpendicular to the ab plane and 5.5 + 21i along b. Depending on the polarisation, the reflectance runs from 51 to 61%, a contrast of 11 points by the unrounded values.", "The absorption of a small sphere of it in water has no strong, clear peak between 0.5 and 5 eV, but rises to 126 μm² per μm³ by 5 eV. The sphere's plasmon needs ε₁ near −3.5 and a small ε₂.", "From 1.20 eV to 2.22 eV, ε₁ is negative for one polarisation and positive for another. But to count as hyperbolic it has to be larger in size than ε₂ in both, and no such range is 0.05 eV wide. Within that stretch it comes nearest at 1.80 eV, where ε is −4.7 + 21i at 21° from c and 4.1 + 17i along b."]}, "run_times": {"this_property": ["r²SCAN single point with independent-particle optics (8 atoms, 320 k-points, 80-point k-mesh for the optics, 118 bands, k·p interpolation between the k-points): 2.1 min on 4 vCPUs (AMD EPYC)."]}}